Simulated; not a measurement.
{"formula": "Cu2OCl2", "space_group": "Fddd", "property": "Bader charges", "method": {"name": "r²SCAN+U (U = 3 eV on Cu), with Bader's analysis of the density", "program": "our DFT code", "known_error": "In our tests on over 100 crystals, our DFT code's and VASP's mean charges of an element differed by 0.01 e in the median, and by about 0.3 e at most, in perchlorates, where our DFT code's match a calculation with all the electrons."}, "notes": ["A Bader charge is not an oxidation state: in a salt it's usually smaller, and in an alloy it also counts how the atoms share the space.", "Our own script averages the atoms' charges, and gives any maximum of the density on a bond between two like atoms of a non-metal or metalloid to those atoms.", "The remaining notes are on the crystal's structure and ground state.", "In our tests on five chlorides and bromides, the gap in r²SCAN with a U was up to 1.5 eV too narrow.", "r²SCAN+U can choose the wrong magnetic order, or give one to a crystal that really has none."], "values": {"mean_charges_e": {"Cu": 1.1, "O": -1.11, "Cl": -0.54}, "mean_basin_volumes_Å3": {"Cu": 11.7, "O": 11.4, "Cl": 26.7}}, "structure": {"origin_choice": 2, "cell": {"a": 7.608, "b": 9.529, "c": 9.73}, "sites": [["Cu", "16c", 0, 0, 0], ["O", "8a", 0.125, 0.125, 0.125], ["Cl", "16g", 0.125, 0.125, 0.4232]], "relaxed_in": "r²SCAN+U (U = 3 eV on Cu)", "starting_structure": "a measured one from the Crystallography Open Database"}, "ground_state": {"method": "r²SCAN+U", "program": "our DFT code", "energy_above_hull_meV_per_atom": 0, "magnetic_order": "antiferromagnetic"}, "run_times": {"this_property": ["Our DFT code, r²SCAN+U single point with Bader charges (20 atoms, 108 k-points, spin-polarised): 41 s on 16 vCPUs (AMD EPYC)."]}}